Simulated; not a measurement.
{"material": "amorphous Ge₃₈Sb₂₃Se₃₉", "nominal_atomic_percent": {"Ge": 38.0, "Sb": 23.0, "Se": 39.0}, "how_its_cells_were_made": "A learned potential (a NEP) cooled 6 melts of about 100 atoms (starting temperature 1200 K) at 0.7 K/ps, under 0.3 GPa, and another, PET-MAD, annealed them. VASP, in r²SCAN+rVV10 without spin, then relaxed each glass's atoms and volume at 0 K. The melts were cooled under a load, which was chosen to bring six trial glasses near their measured densities. So fast a quench leaves more disorder than a real glass has, and the composition may really crystallise or unmix.", "cell": "Number 4 of 6. One cell's values scatter about the glass's.", "atoms_in_the_cell": {"Ge": 39, "Sb": 24, "Se": 40}, "structure": {"method": "A learned potential's quench, last relaxed in r²SCAN+rVV10 by our DFT code.", "cubic_cell_side_angstrom": 14.28, "positions_angstrom": {"Ge": [[10.18, 5.43, 5.1], [13.03, 12.67, 12.06], [2.9, 6.57, 11.01], [4.19, 10.83, 3.29], [2.33, 14.21, 5.02], [10.03, 10.55, 6.66], [13.98, 11.06, 13.64], [4.23, 12.23, 7.46], [12.06, 14.08, 9.21], [8.16, 1.04, 10.26], [13.81, 11.35, 6.8], [6.63, 1.87, 13.78], [4.36, 0.9, 13.98], [4.71, 0.53, 10.23], [5.59, 12.66, 2.48], [7.19, 2.85, 11.57], [3.18, 11.92, 5.27], [10.71, 4.35, 10.82], [6.39, 1.5, 3.25], [10.4, 8.04, 3.09], [12.78, 1.13, 5.88], [2.74, 13.51, 11.1], [4.04, 4.64, 14.17], [12.78, 4.66, 7.71], [4.46, 0.53, 2.06], [5.57, 2.94, 5.13], [10.48, 0.55, 10.96], [5.06, 0.25, 7.84], [9.2, 8.03, 0.73], [1.65, 12.15, 0.42], [7.44, 3.23, 6.72], [8.69, 4.33, 1.9], [0.54, 13.98, 1.59], [2.2, 0.97, 2.86], [0.22, 13.7, 6.12], [11.65, 13.94, 2.43], [7.13, 5.91, 3.24], [5.71, 7.59, 2.1], [14.02, 5.66, 9.62]], "Sb": [[2.22, 11.68, 9.23], [3.06, 8.72, 14.03], [0.5, 8.71, 12.65], [8.28, 5.32, 11.59], [6.05, 6.95, 7.76], [3.45, 1.91, 6.53], [12.91, 7.1, 14.2], [9.06, 12.78, 4.02], [12.75, 11.53, 9.7], [1.97, 10.08, 2.07], [3.9, 12.6, 13.29], [5.92, 10.29, 10.07], [11.89, 10.78, 1.04], [7.68, 0.76, 7.62], [2.49, 7.67, 7.38], [8.4, 1.04, 1.38], [14.02, 4.13, 2.76], [12.21, 6.8, 6.22], [0.16, 6.61, 4.32], [3.15, 6.53, 1.62], [10.02, 10.53, 10.13], [13.94, 1.63, 9.65], [8.01, 12.43, 1.32], [0.54, 0.46, 12.1]], "Se": [[5.79, 10.45, 7.5], [7.72, 5.03, 8.3], [6.48, 13.65, 4.61], [9.35, 5.69, 14.07], [3.86, 5.76, 8.71], [4.99, 2.89, 10.63], [1.78, 5.58, 6.03], [10.28, 8.74, 8.18], [11.87, 11.0, 5.25], [10.85, 5.51, 2.77], [9.37, 3.19, 5.25], [2.71, 2.66, 13.68], [1.4, 4.51, 10.81], [8.35, 7.0, 5.04], [2.16, 3.31, 3.28], [14.04, 3.09, 6.45], [6.98, 8.86, 0.44], [6.02, 3.75, 0.93], [12.97, 0.74, 0.56], [3.43, 9.63, 10.36], [11.43, 2.48, 12.14], [1.42, 10.28, 5.62], [13.65, 12.6, 3.19], [5.12, 5.14, 4.37], [12.86, 8.63, 2.16], [0.35, 7.87, 8.89], [10.85, 3.55, 8.58], [1.32, 0.2, 8.23], [6.89, 7.92, 10.01], [6.66, 13.69, 11.2], [10.98, 0.25, 7.12], [10.56, 9.31, 13.47], [9.1, 12.09, 8.27], [12.13, 6.28, 11.02], [4.92, 5.81, 12.31], [8.43, 10.4, 4.87], [5.31, 8.91, 4.1], [10.68, 13.19, 12.67], [11.96, 1.71, 3.77], [0.51, 5.39, 0.53]]}}, "density": {"method": "The volume that VASP's r²SCAN+rVV10 gave after the learned potential's quench.", "known_error": "It was about 4% under the measured density in 32 chalcogenide glasses and films.", "g_per_cm3": 5.08}, "thermal_conductivity": {"method": "Calculated by the harmonic theory of Allen and Feldman, in r²SCAN+rVV10 without spin, by our plane-wave PAW DFT code. That relaxed the cell's atoms again at its volume, to 0.003 eV/Å, and found its force constants by perturbation theory, at 300 eV and Γ. They were interpolated to 4×4×4 wavevectors, with the long-ranged forces of the Born charges. A mode's diffusivity sums its couplings to the others by the heat flux, and we gave that sum's delta function a Gaussian's standard deviation of 0.4 meV, which is four spacings of the lower half of the modes. The modes have Bose–Einstein statistics, and the structure is frozen at every temperature. Anharmonicity, the long free paths of sound waves, any electrons' heat and a film's interfaces are left out.", "known_error": "It usually reads low, and it failed its check on changes. For about 35 chalcogenide glasses and films at room temperature, it gave a median of about 0.75 of the measured value, and 0.6 to 1.15 for eight in ten. Most bulk selenides read about 0.7, as did Ge₂Sb₂Te₅, the best-measured film, while one laboratory's films and two Te-rich glasses mostly read high. It followed the changes among bulk Ge–Ga–Se glasses, but among like tellurides it did worse than assuming none. Other temperatures are unchecked, and many such glasses soften or crystallise below 600 K.", "at_300_k_w_per_m_k": 0.179, "along_x_y_and_z_at_300_k_w_per_m_k": [0.206, 0.166, 0.163], "by_temperature_w_per_m_k": {"100 K": 0.162, "150 K": 0.172, "200 K": 0.176, "250 K": 0.178, "300 K": 0.179, "400 K": 0.18, "500 K": 0.18, "600 K": 0.181}}, "dielectric_response": {"method": "Perturbation theory in r²SCAN+rVV10 by our DFT code, on one shifted k-point, with the ions' part from the harmonic modes at Γ. One soft mode can dominate that part in a cell.", "known_error": "These weren't checked against measurements, and defect levels in a quenched cell's gap can inflate them. In 99 chalcogenide cells the electronic constant was a median 6% above that of a method in VASP, and the static one 9%. In this cell, the program warned that the k-points may be too few for this response.", "electronic_dielectric_constant": 12.1, "static_dielectric_constant": 18.6, "mean_born_charges_e": {"Ge": 1.37, "Sb": 1.17, "Se": -2.03}}, "run_times": ["r²SCAN+rVV10 relaxation, perturbation theory with a field and Allen–Feldman sums in our DFT code (103 atoms): 1,020 s on 16 vCPUs (AMD EPYC)."]}